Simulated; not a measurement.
{"reaction": "Ti(C5Me5)H3 → Ti(C5Me5)H2 + H", "what": "Loss of H from trihydrido(pentamethylcyclopentadienyl)titanium as a radical, in the gas", "ligands": {"C5Me5": "pentamethylcyclopentadienyl"}, "about": "Each species is calculated as one uncharged molecule in vacuum, in its lowest form found, whatever its form in a real solid, liquid or vapour. Molecules are chosen to fill series, and some have never been made.", "series": ["Loss of X from Ti(C5Me5)X3 as a radical, in the gas", "Loss of H from TiH3Z as a radical, in the gas"], "method": {"program": "The DFT code, in Gaussian basis sets, with all electrons and scalar relativity (X2C).", "structures": "Shapes, conformers and spins were searched with the learned potential OrbMol-v2. The lowest few of each spin were then relaxed in PBE0-D3(BJ), which also gave the harmonic vibrations. That used x2c-TZVPPall on C and H, and the energies' basis on other atoms.", "energies": "Single points on those structures, each with a search for lower electronic states, in x2c-TZVPPall (quadruple zeta from K on) with added diffuse functions, and with no counterpoise correction. Open shells are unrestricted, and so is a singlet where that lowers it. Each species has the spin that is lowest in ωB97M-V, which is the main method. ωB97M(2) is a double hybrid. Its second-order term can fail badly for a partly filled d shell, above all in the first row.", "CCSD(T)": "On restricted Hartree–Fock orbitals, in x2c-TZVPPall, plus MP2's change on going to x2c-QZVPPall with added diffuse functions. Hf to Hg instead have cc-pwCVTZ-PP and cc-pwCVQZ-PP, with core potentials. The valence is correlated, with any shells just under it, and the rest is frozen. It isn't extrapolated to a complete basis.", "thermal_terms": "An ideal gas at 1 bar, of rigid rotors with PBE0-D3(BJ)'s unscaled harmonic vibrations. The entropy of modes under about 100 cm⁻¹ is damped by Grimme's formula. Only one conformer counts, so entropies and free energies of floppy molecules are rough. All the methods share these terms, and the spin–orbit shift.", "charges_and_bond_orders": "Intrinsic charges and spin populations come from the DFT code's own form of intrinsic atomic orbitals, and bond orders are Wiberg–Mayer indices in similar orbitals.", "spin_orbit_coupling": "Only degenerate radicals' first-order lowering is counted, from their PBE0 orbitals, or for a free atom from the DFT code's built-in PBE atom."}, "check_against_measurements": "This reaction counts as unchecked, as the check had too few cases like it. On 30 measured transition metals' bond enthalpies (nearly all to F, Cl or methyl, and none of them to Zr or Hf), ωB97M-V is off by a mean of 18 kJ/mol (4.8%), and passes the marks that were set beforehand.", "check_of_the_search": "Of 139 random reactions that were searched again, with 2.5 times the effort and other random starts, 0 of 263 species and 2 of 32 saddles came out over 4 kJ/mol lower. The largest fall in a barrier was 41 kJ/mol (13%). The reaction enthalpies moved by a mean of 0.1 kJ/mol (0.04%). That leaves out 1 whose repeat hadn't ended.", "doubts": ["Some of these results are doubtful; see the notes after them."], "products_less_reactants": {"enthalpy_at_298_K_kJ_per_mol": {"ωB97M-V": 237.1, "PBE0-D3(BJ)": 232.9, "r²SCAN-D4": 256.5, "ωB97M(2)": 248.7, "CCSD(T)": 254.4}, "agreement": "The 5 values agree on its sign. They span 24 kJ/mol, or 10% of ωB97M-V's.", "its_parts_kJ_per_mol": {"ωB97M-V electronic energy": 252.9, "spin–orbit shift": 0.0, "PBE0-D3(BJ) zero-point energy": -23.7, "heating to 298 K": 7.8}, "PBE0-D3(BJ)_entropy_at_298_K_J_per_mol_K": 134, "ωB97M-V_Gibbs_energy_at_1_bar_kJ_per_mol": {"298 K": 197, "500 K": 170, "700 K": 143}, "D3(BJ)_dispersion's_part_of_PBE0's_value_kJ_per_mol": 4.6}, "the_broken_bond_in_PBE0-D3(BJ)": {"ligand": "H", "distances_Å": {"Ti–H": 1.722}, "bond_order": 0.81, "relaxed_force_constant_N_per_m": 156, "ligand's_intrinsic_charge_e": -0.34, "ligand's_Bader_charge_e": -0.51, "electronic_energy_to_part_the_unrelaxed_fragments_kJ_per_mol": 262, "their_relaxation_afterwards_kJ_per_mol": {"the rest": -13, "the ligand": 0}}, "ceilings_on_the_rate": {"method": "A rough ceiling, as no path was searched: the equilibrium constant, times the rate at which the two products would rejoin if every collision of hard spheres 5 Å across did so, and at most kT/h. A barrier to rejoining, a change of spin or the need to line up makes the real rate lower, perhaps by powers of ten. It's the forward rate alone, in the high-pressure limit, so a small molecule at a reactor's pressure can be far slower, and a surface far faster. The rates aren't checked against measurements, and an error of 10 kJ/mol changes one 8-fold at 300 °C. The methods share their entropies, whose error can be tenfold too, and isn't in the spread.", "200 °C": {"log10_of_the_rate_per_s": {"ωB97M-V": -8.6, "PBE0-D3(BJ)": -8.1, "r²SCAN-D4": -10.7, "ωB97M(2)": -9.9, "CCSD(T)": -10.5}, "spread_across_methods_in_powers_of_ten": 2.6, "in_ωB97M-V": {"set_by": "the products' parting", "ΔH_kJ_per_mol": 239, "log10_of_the_prefactor_of_exp(−ΔH/RT)_per_s": 17.8}}, "300 °C": {"log10_of_the_rate_per_s": {"ωB97M-V": -4.1, "PBE0-D3(BJ)": -3.7, "r²SCAN-D4": -5.8, "ωB97M(2)": -5.1, "CCSD(T)": -5.6}, "spread_across_methods_in_powers_of_ten": 2.1, "in_ωB97M-V": {"set_by": "the products' parting", "ΔH_kJ_per_mol": 240, "log10_of_the_prefactor_of_exp(−ΔH/RT)_per_s": 17.8}}, "400 °C": {"log10_of_the_rate_per_s": {"ωB97M-V": -0.9, "PBE0-D3(BJ)": -0.5, "r²SCAN-D4": -2.4, "ωB97M(2)": -1.8, "CCSD(T)": -2.2}, "spread_across_methods_in_powers_of_ten": 1.8, "in_ωB97M-V": {"set_by": "the products' parting", "ΔH_kJ_per_mol": 241, "log10_of_the_prefactor_of_exp(−ΔH/RT)_per_s": 17.8}}}, "species": [{"species": "Ti(C5Me5)H3", "name": "trihydrido(pentamethylcyclopentadienyl)titanium", "formula": "C10H18Ti", "spin": "singlet", "starts_relaxed": {"by the learned potential": 24, "by DFT, until clearly higher": 1}, "in_PBE0-D3(BJ)": {"bonds_to_the_centre": [{"ligand": "C5Me5", "count": 1, "binds": "by 5 of its 5 possible donor atoms", "distances_Å": {"Ti–C": [2.314, 2.316, 2.319, 2.32, 2.325]}, "sum_of_those_bonds'_orders": 1.33, "ligand's_intrinsic_charge_e": -0.11}, {"ligand": "H", "count": 3, "distances_Å": {"Ti–H": 1.717}, "bond_order": 0.81, "relaxed_force_constant_N_per_m": 158, "ligand's_intrinsic_charge_e": -0.33}], "angles_degrees": {"C5Me5–Ti–H": [107, 108], "H–Ti–H": [111, 112]}, "centre's_charge_e": {"intrinsic": 1.12, "Bader": 1.82}, "dipole_moment_D": 2.82, "highest_filled_level_eV": -6.82, "orbital_gap_eV": 5.21, "zero_point_energy_kJ_per_mol": 632.8, "entropy_at_298_K_J_per_mol_K": 496, "strongest_harmonic_infrared_bands_[cm⁻¹,km/mol]": [[599, 159], [706, 267], [1661, 350], [1670, 349], [1708, 312]], "atoms_Å": "Ti 0.000 0.000 0.000; C 2.526 -1.304 1.721; C 1.949 -1.197 0.352; C 1.005 -2.078 -0.230; C 0.476 -3.336 0.368; C 0.703 -1.594 -1.531; C -0.208 -2.255 -2.507; C 1.463 -0.418 -1.745; C 1.450 0.434 -2.966; C 2.244 -0.174 -0.585; C 3.280 0.886 -0.433; H 2.671 -0.320 2.170; H 3.503 -1.797 1.694; H 1.879 -1.879 2.381; H -0.560 -3.515 0.078; H 0.511 -3.308 1.455; H 1.065 -4.195 0.031; H -1.071 -2.702 -2.013; H -0.583 -1.548 -3.245; H 0.317 -3.055 -3.039; H 2.297 0.195 -3.616; H 1.522 1.493 -2.715; H 0.535 0.291 -3.541; H 4.246 0.528 -0.803; H 3.020 1.783 -0.994; H 3.407 1.175 0.609; H 0.688 1.501 0.469; H -0.644 -0.849 1.351; H -1.182 0.203 -1.235"}}, {"species": "Ti(C5Me5)H2", "name": "dihydrido(pentamethylcyclopentadienyl)titanium", "formula": "C10H17Ti", "spin": "doublet", "⟨S²⟩_in_ωB97M-V": 0.755, "starts_relaxed": {"by the learned potential": 24, "by DFT, until clearly higher": 1}, "in_PBE0-D3(BJ)": {"bonds_to_the_centre": [{"ligand": "C5Me5", "count": 1, "binds": "by 5 of its 5 possible donor atoms", "distances_Å": {"Ti–C": [2.303, 2.316, 2.318, 2.352, 2.352]}, "sum_of_those_bonds'_orders": 1.21, "ligand's_intrinsic_charge_e": -0.26}, {"ligand": "H", "count": 2, "distances_Å": {"Ti–H": 1.77}, "bond_order": 0.73, "relaxed_force_constant_N_per_m": 134, "ligand's_intrinsic_charge_e": -0.42}], "angles_degrees": {"C5Me5–Ti–H": [114, 121], "H–Ti–H": [125]}, "centre's_charge_e": {"intrinsic": 1.12, "Bader": 1.64}, "centre's_intrinsic_spin_population": 1.07, "dipole_moment_D": 2.85, "highest_filled_level_eV": -5.58, "orbital_gap_eV": 3.85, "zero_point_energy_kJ_per_mol": 609.1, "entropy_at_298_K_J_per_mol_K": 516, "strongest_harmonic_infrared_bands_[cm⁻¹,km/mol]": [[628, 133], [664, 131], [1578, 429], [1597, 432], [3041, 154]], "atoms_Å": "Ti 0.000 0.000 0.000; C 1.977 -1.591 -2.257; C 1.957 -0.564 -1.177; C 2.203 -0.798 0.198; C 2.531 -2.113 0.818; C 2.096 0.440 0.883; C 2.326 0.666 2.339; C 1.792 1.445 -0.076; C 1.679 2.907 0.193; C 1.697 0.819 -1.350; C 1.434 1.514 -2.644; H 2.976 -1.671 -2.696; H 1.287 -1.342 -3.063; H 1.698 -2.573 -1.878; H 2.094 -2.938 0.257; H 3.614 -2.265 0.853; H 2.161 -2.180 1.842; H 3.367 0.946 2.530; H 1.698 1.469 2.727; H 2.120 -0.231 2.924; H 1.001 3.394 -0.508; H 2.657 3.390 0.101; H 1.304 3.104 1.197; H 0.995 0.841 -3.381; H 0.755 2.358 -2.517; H 2.363 1.904 -3.072; H -0.534 -1.679 -0.166; H -1.051 1.372 0.410"}}, {"species": "H", "name": "hydrogen atom", "formula": "H", "smiles": "[H]", "spin": "doublet", "⟨S²⟩_in_ωB97M-V": 0.75}], "notes_on_the_results": {"doubts": ["In PBE0-D3(BJ), Ti(C5Me5)H2 keeps 1 stray imaginary mode, of up to 68i cm⁻¹, which pushing the atoms that way didn't remove."]}, "run_times": ["search over shapes, conformers and spins, with the learned potential OrbMol-v2, 2 runs (28 to 29 atoms): 111 to 161 s each on 4 vCPUs (AMD EPYC).", "PBE0-D3(BJ) relaxations and vibrations, in the DFT code, 2 runs (28 to 29 atoms): 218 to 673 s each on 16 vCPUs (AMD EPYC).", "single points in four functionals, with PBE0's charges and bond orders, in the DFT code, 2 runs (28 to 29 atoms): 297 to 545 s each on 16 vCPUs (AMD EPYC).", "PBE0-D3(BJ) relaxations and vibrations, in the DFT code (1 atoms): 4 s on 4 vCPUs (Intel Xeon).", "single points in four functionals, with PBE0's charges and bond orders, in the DFT code (1 atoms): 7 s on 4 vCPUs (Intel Xeon).", "CCSD(T) in a triple-zeta basis, and MP2 in a quadruple-zeta one, in the DFT code, 2 runs (28 to 29 atoms): 45 to 233 s each on one H200.", "CCSD(T) in a triple-zeta basis, and MP2 in a quadruple-zeta one, in the DFT code (1 atoms): 2 s on 4 vCPUs (AMD EPYC).", "PBE0-D3(BJ) single points of the two unrelaxed fragments, in the DFT code (28 atoms): 42 s on 8 vCPUs (AMD EPYC)."]}